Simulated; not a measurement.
{"formula": "ZrTiMn2", "space_group": "P4/mmm", "property": "optical response and colour of a metal", "method": {"name": "r²SCAN", "program": "dft", "known_error": "In our tests on 21 metals, its reflectance near 633 nm missed the measured one by 4 percentage points in the median, but by 19 to 28 in copper, TiN and AuAl₂, and in an earlier test by 38 in VN."}, "notes": ["The spectrum is that of independent particles, without local fields or spin–orbit coupling. The free electrons' damping isn't calculated, but taken as 0.1 eV. The transitions between bands are smeared by 0.1 eV, and their lifetimes, which would smooth peaks and dips, are left out.", "A reflectance is a flat surface's at normal incidence, and the colour is that of its mirror reflection in daylight. They and ε are means over polarisations. The film is free-standing and has that mean ε, and the sunlight is AM1.5G. The sphere is far smaller than the wavelength, and a value for a range is a mean over photon energy. The dip is the lowest clear local minimum from 390 to 750 nm, and its place is only rough.", "These are the figures of the magnetic order that is given, and can change much with that order. The plasma energy and colour can be far off if the moments are false.", "The lowest plasmon is taken as the first energy at which ε₁ rises through zero with an ε₂ under 2, or under 5 if that zero is sharp. The strongest peak of energy loss can lie far higher. Over 8 eV ε₁ often grazes zero, so the plasmon can be many eV wide, and another zero could have counted. Its energy hasn't been tested against measurement.", "The remaining notes are on the crystal's structure and ground state.", "r²SCAN can give a metal moments that are too large, or that the real one lacks, and can choose the wrong order.", "r²SCAN's large moments on Mn made several metals' volumes over 5% too large in our tests."], "values": {"unscreened_plasma_energy_of_free_electrons_eV": 5.4, "least_unscreened_plasma_energy_over_polarisations_eV": 5.21, "polarisation_of_plasmon_and_onset": "none, as they are those of the mean ε", "lowest_plasmon_eV": 16.62, "interband_onset_eV": null, "reflectance_percent": {"450 nm": 42, "550 nm": 41, "633 nm": 45, "650 nm": 47}, "permittivity_at_633_nm": {"ε1": -0.32, "ε2": 11}, "dip_in_reflectance": {"wavelength_nm": 500, "reflectance_percent": 41}, "interband_ε2": {"0.5 eV": 42, "0.75 eV": 26, "1 eV": 22, "1.25 eV": 19, "1.5 eV": 15, "2 eV": 11, "3 eV": 14, "5 eV": 9.0}, "plasmonic_quality_−ε1/ε2_at_633_nm": 0.03, "colour_CIELAB": {"L*": 71, "a*": 3, "b*": -1, "C*": 3}, "sunlight_absorbed_by_an_opaque_piece_percent": 43, "daylight_through_a_10_nm_film_percent": 36, "width_of_hyperbolic_range_eV": 0.0, "absorption_of_a_small_sphere_in_water_um2_per_um3": {"400 to 700 nm": 17, "700 to 1350 nm": 7.5}, "mean_interband_ε2_from_800_to_2500_nm": 23}, "structure": {"cell": {"a": 3.197, "c": 6.599}, "sites": [["Zr", "1a", 0, 0, 0], ["Ti", "1b", 0, 0, 0.5], ["Mn", "2h", 0.5, 0.5, 0.2827]], "relaxed_in": "r²SCAN", "starting_structure": "a calculated one from the Alexandria database"}, "ground_state": {"method": "r²SCAN", "program": "dft", "energy_above_hull_meV_per_atom": 66, "magnetic_order": "ferrimagnetic"}, "notes_on_the_results": {"notes": ["The free electrons' plasma energy is 5.40 eV (5.5 across c and 5.2 along c). The mean ε₁ first rises through zero at 1.98 eV, but with an ε₂ of 11 that is too damped to count as a plasmon. The lowest zero that is sharp, or has little loss, is the plasmon at 16.62 eV.", "Up to 8 eV, the mean ε₂ of the transitions between bands has a local peak of 17 at 3.6 eV. It is already over 1 at 0.3 eV, the lowest energy that is looked at, so no onset is given. A clear window, in which it stays under 1 just above the plasmon, is looked for only where the plasmon lies under 5 eV.", "At 633 nm, depending on the polarisation, it reflects 44% across c and 46% along c, a contrast of 2 points.", "The absorption of a small sphere of it in water has no strong, clear peak between 0.5 and 5 eV, but rises to 57 μm² per μm³ by 5 eV. The sphere's plasmon needs ε₁ near −3.5 and a small ε₂.", "From 3.61 eV to 3.71 eV, ε₁ is negative for one polarisation and positive for another, and that is the widest of several such stretches. But to count as hyperbolic it has to be larger in size than ε₂ in both, and no such range is 0.05 eV wide. Within that stretch it comes nearest at 3.65 eV, where ε is −1.2 + 17i across c and 1.2 + 16i along c."]}, "run_times": {"this_property": ["r²SCAN single point with independent-particle optics (4 atoms, 3,150 k-points, 1,575-point k-mesh for the optics, 73 bands, k·p interpolation between the k-points, spin-polarised): 3.2 min on 4 vCPUs (Intel Xeon)."]}}